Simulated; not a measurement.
{"material": "amorphous Mg₁O₀.₆₁N₀.₂₆ on Si", "family": "amorphous insulators on silicon, germanium and other cubic channels", "design": {"channel": "Si", "host": "Mg", "guest": null, "share": 0.5, "nitrogen": 0.3}, "what": "one periodic stack of amorphous Mg₁O₀.₆₁N₀.₂₆ and Si(001), with two interfaces", "formula": "Mg83N26O60Si88", "method": "A stack is periodic, with two abrupt interfaces on Si(001), and has no native oxide, interlayer, hydrogen or fixed charge. The insulator has just enough extra anions to take the electrons of the faces' cut bonds. The insulator was melted and quenched between the faces by the learned potential PET-MAD, with every mass set to 25 u, under restraints that keep the channel whole, its back bonds free of anions, the anions apart and the film unpolarised. Then r²SCAN relaxed it for up to about eight steps at one k-point, with the channel's inner planes held, and lined up the two sides by the potentials at their atoms. The insulator's edges are medians over 6 cells of the glass alone, which PET-MAD quenched and r²SCAN relaxed. They are from PBE0 with 1/ε∞ of exact exchange, in one snapshot of PET-MAD's zero-point and 300 K vibrations. The channel's edges are HSE06's at r²SCAN's lattice, with the valence edge raised as spin–orbit coupling raises r²SCAN's. The code is our DFT code, but for the channel's lattice and spin–orbit shift and the glass's ε∞, which are VASP's.", "check_against_measurements": {"summary": "This method failed its check, against internal photoemission from one group on 12 channels and photoemission from seven groups on silicon. Between channels, a change in the insulator's conduction edge over the channel's valence edge was 0.68 eV off (root mean square), where 0.5 was allowed and predicting no change gives 0.70. A change of insulator was 0.69 eV off for electrons, against 0.64, and 0.87 for holes, against 0.92. Without silica, both were about twice as far off as predicting no change. Against internal photoemission, the conduction edges of insulators other than silica lay 0.5 eV too low on silicon, on average, and 0.5 eV too high on germanium. Barriers for holes were 0.7 eV too high on average, and Al₂O₃'s and HfO₂'s on silicon 0.9 to 2.3 eV too high. Nine of the alloy channels weren't compared, SiGe among them. The channel's gap, which the barrier for electrons subtracts, is unchecked, as are the density, the permittivity and the bonds.", "properties": {}}, "caveats": ["The potential feels no long-range field, and it sets where the ions near the interface end up, and so the interface's dipole. Melting eight pairs again in r²SCAN moved their mean barriers by up to 0.7 eV, and the standard errors leave that out.", "A stack has a gap if r²SCAN gives it over 0.3 eV at its one k-point. The others are averaged in, and the mean is unsound if they are the majority.", "By our own rule, a cell is partly crystallised if its cations' strongest Bragg peak is over half a perfect crystal's. Glassy ones have 0.15 to 0.4 of it, and some lie between.", "The hybrid's gaps of these glasses can miss those of real films by about 2 eV either way. Silica's is 9.9 eV against a measured 8.9 (Afanas'ev and Stesmans, 2000)."], "against_photoemission": "This very pair wasn't compared. In the check's MgO on Si, the insulator's conduction edge over the channel's valence edge is 0.80 eV below one group's measured value, and the barrier for holes is 0.31 eV above what follows from that group's gap of the insulator. Nitrogen moves the valence edge, and this design may miss by another amount.", "this_stack": {"electron_barrier_ev": null, "hole_barrier_ev": null, "r2scan_gap_at_one_k_point_ev": 0.221}, "mean_of_all_stacks": {"electron_barrier_ev": null, "hole_barrier_ev": null, "percent_with_a_gap": 40.0}, "partly_crystallised": false, "strongest_bragg_peak_of_the_cations": 0.166, "mean_atom_of_the_channel_faces": {"bonds_to_insulator_anions": 1.938, "bonds_to_insulator_cations": 0.25, "bonds_along_the_face": 0.0, "share_with_under_four_bonds": 0.0}, "largest_force_left_ev_angstrom": 0.124, "quench_ps": 13.8, "structure_from_learned_potential": {"lattice_angstrom": [[10.88, 0.0, 0.0], [0.0, 10.88, 0.0], [0.0, 0.0, 33.166]], "sites_fractional": [["Si", 0.9838, 0.976, 0.4052], ["Si", 0.257, 0.2706, 0.4154], ["Si", 0.0128, 0.537, 0.4101], ["Si", 0.2305, 0.739, 0.414], ["Si", 0.5159, 0.0062, 0.408], ["Si", 0.7221, 0.2229, 0.4161], ["Si", 0.4719, 0.4745, 0.4093], ["Si", 0.7714, 0.7739, 0.4083], ["Si", 0.1172, 0.377, 0.3726], ["Si", 0.368, 0.1249, 0.3723], ["Si", 0.1273, 0.8698, 0.3666], ["Si", 0.3717, 0.6278, 0.3712], ["Si", 0.6212, 0.3669, 0.371], ["Si", 0.8709, 0.1291, 0.371], ["Si", 0.6259, 0.8727, 0.3666], ["Si", 0.8715, 0.6293, 0.3667], ["Si", 0.9987, 0.2505, 0.3297], ["Si", 0.2502, 0.0011, 0.3285], ["Si", 0.9997, 0.7492, 0.3261], ["Si", 0.2472, 0.4996, 0.3297], ["Si", 0.4961, 0.2463, 0.329], ["Si", 0.7519, 0.0026, 0.328], ["Si", 0.4982, 0.7458, 0.3284], ["Si", 0.7456, 0.4957, 0.3293], ["Si", 0.125, 0.125, 0.287], ["Si", 0.375, 0.375, 0.287], ["Si", 0.125, 0.625, 0.287], ["Si", 0.375, 0.875, 0.287], ["Si", 0.625, 0.125, 0.287], ["Si", 0.875, 0.375, 0.287], ["Si", 0.625, 0.625, 0.287], ["Si", 0.875, 0.875, 0.287], ["Si", 0.0, 0.0, 0.246], ["Si", 0.25, 0.25, 0.246], ["Si", 0.0, 0.5, 0.246], ["Si", 0.25, 0.75, 0.246], ["Si", 0.5, 0.0, 0.246], ["Si", 0.75, 0.25, 0.246], ["Si", 0.5, 0.5, 0.246], ["Si", 0.75, 0.75, 0.246], ["Si", 0.125, 0.375, 0.205], ["Si", 0.375, 0.125, 0.205], ["Si", 0.125, 0.875, 0.205], ["Si", 0.375, 0.625, 0.205], ["Si", 0.625, 0.375, 0.205], ["Si", 0.875, 0.125, 0.205], ["Si", 0.625, 0.875, 0.205], ["Si", 0.875, 0.625, 0.205], ["Si", 0.0, 0.25, 0.164], ["Si", 0.25, 0.0, 0.164], ["Si", 0.0, 0.75, 0.164], ["Si", 0.25, 0.5, 0.164], ["Si", 0.5, 0.25, 0.164], ["Si", 0.75, 0.0, 0.164], ["Si", 0.5, 0.75, 0.164], ["Si", 0.75, 0.5, 0.164], ["Si", 0.125, 0.125, 0.123], ["Si", 0.375, 0.375, 0.123], ["Si", 0.125, 0.625, 0.123], ["Si", 0.375, 0.875, 0.123], ["Si", 0.625, 0.125, 0.123], ["Si", 0.875, 0.375, 0.123], ["Si", 0.625, 0.625, 0.123], ["Si", 0.875, 0.875, 0.123], ["Si", 0.9985, 0.0008, 0.0835], ["Si", 0.2505, 0.2531, 0.0794], ["Si", 0.9984, 0.501, 0.0788], ["Si", 0.2454, 0.7528, 0.0821], ["Si", 0.4976, 0.0066, 0.0796], ["Si", 0.7483, 0.251, 0.0791], ["Si", 0.5023, 0.4978, 0.0813], ["Si", 0.7507, 0.7502, 0.0826], ["Si", 0.1176, 0.3695, 0.0357], ["Si", 0.3841, 0.1407, 0.0352], ["Si", 0.1272, 0.8864, 0.0417], ["Si", 0.3641, 0.6189, 0.0431], ["Si", 0.6327, 0.3869, 0.0361], ["Si", 0.8664, 0.1076, 0.041], ["Si", 0.6258, 0.874, 0.0418], ["Si", 0.8787, 0.6395, 0.0386], ["Si", 0.0057, 0.2074, 0.9992], ["Si", 0.233, 0.0289, 0.9991], ["Si", 0.9884, 0.7877, 0.9979], ["Si", 0.2651, 0.4836, 0.9967], ["Si", 0.5004, 0.2881, 0.9884], ["Si", 0.7644, 0.9611, 0.9942], ["Si", 0.5011, 0.7371, 0.0065], ["Si", 0.7323, 0.5477, 0.9949], ["N", 0.8028, 0.2989, 0.5845], ["Mg", 0.4945, 0.9397, 0.5422], ["Mg", 0.9745, 0.5603, 0.6344], ["N", 0.6299, 0.0987, 0.4239], ["N", 0.9279, 0.6842, 0.8726], ["Mg", 0.5194, 0.6593, 0.7468], ["Mg", 0.4347, 0.8607, 0.47], ["Mg", 0.4792, 0.217, 0.8854], ["N", 0.2917, 0.2712, 0.8888], ["Mg", 0.0367, 0.7195, 0.5688], ["O", 0.3067, 0.9805, 0.9566], ["Mg", 0.6844, 0.1006, 0.6081], ["Mg", 0.0923, 0.6945, 0.8413], ["Mg", 0.5063, 0.1935, 0.5541], ["Mg", 0.6443, 0.4273, 0.9162], ["N", 0.8607, 0.0615, 0.8887], ["Mg", 0.8645, 0.046, 0.7021], ["O", 0.306, 0.0358, 0.8212], ["Mg", 0.9281, 0.3101, 0.7866], ["Mg", 0.222, 0.9794, 0.4714], ["O", 0.4858, 0.2421, 0.7012], ["Mg", 0.6058, 0.6429, 0.4852], ["Mg", 0.5281, 0.4053, 0.7216], ["N", 0.76, 0.2681, 0.4642], ["Mg", 0.1409, 0.0338, 0.6692], ["O", 0.4717, 0.9744, 0.6842], ["Mg", 0.5042, 0.4835, 0.8346], ["Mg", 0.6195, 0.3849, 0.4809], ["Mg", 0.3421, 0.6486, 0.8647], ["O", 0.9904, 0.2748, 0.7301], ["Mg", 0.5949, 0.8484, 0.656], ["Mg", 0.8855, 0.5045, 0.8668], ["Mg", 0.4754, 0.3238, 0.6465], ["Mg", 0.0298, 0.1492, 0.4893], ["O", 0.6035, 0.6371, 0.9877], ["Mg", 0.9062, 0.3962, 0.9356], ["O", 0.0149, 0.3127, 0.5158], ["O", 0.13, 0.6269, 0.4157], ["O", 0.2093, 0.8681, 0.6552], ["Mg", 0.0863, 0.7479, 0.6787], ["N", 0.0727, 0.869, 0.8129], ["Mg", 0.8979, 0.895, 0.6424], ["Mg", 0.1515, 0.3874, 0.858], ["O", 0.6966, 0.8902, 0.8275], ["N", 0.698, 0.4224, 0.7464], ["Mg", 0.303, 0.6826, 0.5146], ["O", 0.6749, 0.0209, 0.9589], ["O", 0.4012, 0.8113, 0.7538], ["Mg", 0.7964, 0.7243, 0.5927], ["N", 0.7801, 0.5373, 0.9465], ["O", 0.4638, 0.7461, 0.6243], ["Mg", 0.0019, 0.0159, 0.8475], ["N", 0.2361, 0.5533, 0.8195], ["Mg", 0.2884, 0.4313, 0.7747], ["Mg", 0.2382, 0.8947, 0.8612], ["Mg", 0.3058, 0.8219, 0.6073], ["O", 0.5342, 0.5157, 0.4514], ["Mg", 0.9805, 0.3682, 0.5731], ["Mg", 0.709, 0.0354, 0.7887], ["O", 0.3023, 0.2456, 0.5551], ["O", 0.3672, 0.3723, 0.4231], ["Mg", 0.8576, 0.6558, 0.491], ["O", 0.0849, 0.7369, 0.9639], ["Mg", 0.2578, 0.7862, 0.9483], ["Mg", 0.8211, 0.7233, 0.9217], ["Mg", 0.7734, 0.8064, 0.7257], ["N", 0.8932, 0.784, 0.5345], ["Mg", 0.6952, 0.4484, 0.5556], ["Mg", 0.8686, 0.2212, 0.8565], ["O", 0.2696, 0.1562, 0.6547], ["O", 0.3708, 0.9763, 0.5848], ["Mg", 0.7579, 0.5629, 0.7844], ["Mg", 0.5895, 0.7476, 0.8464], ["O", 0.1995, 0.2339, 0.4592], ["O", 0.2177, 0.7231, 0.5675], ["O", 0.2055, 0.0389, 0.7289], ["Mg", 0.2717, 0.0666, 0.5458], ["O", 0.5317, 0.0412, 0.8859], ["N", 0.8805, 0.8741, 0.9709], ["Mg", 0.5544, 0.6056, 0.6474], ["O", 0.5485, 0.3592, 0.5341], ["O", 0.8524, 0.7163, 0.7723], ["O", 0.8689, 0.0555, 0.5069], ["N", 0.4875, 0.5381, 0.8924], ["O", 0.3796, 0.0077, 0.5003], ["Mg", 0.705, 0.9593, 0.8843], ["Mg", 0.2236, 0.9299, 0.7775], ["O", 0.8359, 0.4348, 0.817], ["Mg", 0.1249, 0.1847, 0.7635], ["Mg", 0.2793, 0.6686, 0.7648], ["Mg", 0.8092, 0.32, 0.7096], ["O", 0.7628, 0.1828, 0.6714], ["Mg", 0.232, 0.2816, 0.6145], ["O", 0.3763, 0.3839, 0.9826], ["Mg", 0.3102, 0.8697, 0.7041], ["Mg", 0.4757, 0.9687, 0.8338], ["N", 0.1126, 0.111, 0.9765], ["O", 0.5277, 0.054, 0.784], ["N", 0.8691, 0.4511, 0.6695], ["Mg", 0.0392, 0.3941, 0.6837], ["Mg", 0.8578, 0.7918, 0.8274], ["O", 0.6594, 0.7879, 0.9028], ["Mg", 0.5406, 0.6935, 0.5734], ["O", 0.8803, 0.874, 0.4208], ["O", 0.0311, 0.5378, 0.5781], ["Mg", 0.7755, 0.9352, 0.5497], ["O", 0.5945, 0.4429, 0.666], ["N", 0.0576, 0.2276, 0.8228], ["O", 0.5207, 0.3063, 0.8266], ["O", 0.9074, 0.2444, 0.9635], ["O", 0.0334, 0.4521, 0.8982], ["Mg", 0.2937, 0.5237, 0.6755], ["N", 0.379, 0.5313, 0.7315], ["O", 0.2072, 0.7355, 0.8919], ["N", 0.7121, 0.9834, 0.7292], ["N", 0.6394, 0.0685, 0.5394], ["Mg", 0.398, 0.4118, 0.5606], ["Mg", 0.2247, 0.1377, 0.9274], ["N", 0.7308, 0.9077, 0.6116], ["Mg", 0.4082, 0.0603, 0.6346], ["O", 0.1232, 0.0218, 0.5197], ["O", 0.9602, 0.7375, 0.6241], ["O", 0.2901, 0.2595, 0.762], ["Mg", 0.2114, 0.5471, 0.5845], ["O", 0.7293, 0.7218, 0.4516], ["Mg", 0.6843, 0.3239, 0.7987], ["Mg", 0.33, 0.1667, 0.7113], ["Mg", 0.7924, 0.1941, 0.5358], ["O", 0.9724, 0.0571, 0.653], ["O", 0.9391, 0.8546, 0.7019], ["N", 0.5603, 0.2721, 0.9415], ["O", 0.0536, 0.0157, 0.4465], ["Mg", 0.984, 0.9181, 0.5044], ["Mg", 0.909, 0.2188, 0.6348], ["Mg", 0.5012, 0.9644, 0.9403], ["Mg", 0.7356, 0.418, 0.6298], ["O", 0.1686, 0.7718, 0.7336], ["N", 0.6357, 0.7062, 0.6984], ["Mg", 0.5348, 0.9271, 0.7415], ["Mg", 0.9857, 0.0122, 0.9317], ["N", 0.2654, 0.7937, 0.4594], ["O", 0.0604, 0.313, 0.6252], ["O", 0.1369, 0.0245, 0.8897], ["Mg", 0.7337, 0.5444, 0.6992], ["Mg", 0.2051, 0.1532, 0.8502], ["Mg", 0.6981, 0.0755, 0.48], ["Mg", 0.7468, 0.1803, 0.9321], ["N", 0.4936, 0.754, 0.518], ["Mg", 0.8834, 0.3962, 0.4831], ["O", 0.9521, 0.531, 0.4546], ["Mg", 0.0073, 0.8041, 0.7571], ["Mg", 0.5542, 0.6708, 0.9289], ["O", 0.7859, 0.3352, 0.894], ["O", 0.4148, 0.8094, 0.8508], ["O", 0.2775, 0.5006, 0.5281], ["O", 0.4445, 0.7855, 0.9618], ["Mg", 0.4172, 0.1847, 0.7961], ["Mg", 0.6129, 0.1164, 0.6981], ["Mg", 0.2027, 0.3431, 0.5098], ["N", 0.3401, 0.4418, 0.62], ["N", 0.673, 0.5822, 0.596], ["Mg", 0.0865, 0.6152, 0.9193], ["O", 0.7441, 0.5134, 0.503], ["O", 0.5256, 0.1829, 0.6142], ["O", 0.2384, 0.5409, 0.9518], ["Mg", 0.3597, 0.4213, 0.9212], ["O", 0.795, 0.1867, 0.8018], ["O", 0.1203, 0.562, 0.671], ["O", 0.5894, 0.6169, 0.8043]]}, "structure_after_r2scan": {"lattice_angstrom": [[10.88, 0.0, 0.0], [0.0, 10.88, 0.0], [0.0, 0.0, 33.166]], "sites_fractional": [["Si", 0.9863, 0.9736, 0.4066], ["Si", 0.2622, 0.2663, 0.4156], ["Si", 0.0175, 0.5356, 0.4111], ["Si", 0.233, 0.7384, 0.4155], ["Si", 0.5172, 0.0056, 0.4092], ["Si", 0.725, 0.2188, 0.4183], ["Si", 0.4743, 0.4719, 0.4105], ["Si", 0.775, 0.7717, 0.4098], ["Si", 0.1195, 0.3744, 0.3736], ["Si", 0.3742, 0.1227, 0.3717], ["Si", 0.1301, 0.8694, 0.3672], ["Si", 0.373, 0.6256, 0.3718], ["Si", 0.6256, 0.366, 0.3719], ["Si", 0.8726, 0.1252, 0.3711], ["Si", 0.6281, 0.8665, 0.3681], ["Si", 0.8746, 0.6279, 0.3677], ["Si", 0.9987, 0.2506, 0.3299], ["Si", 0.2513, 0.0014, 0.3285], ["Si", 0.0004, 0.7499, 0.327], ["Si", 0.247, 0.4988, 0.3303], ["Si", 0.4982, 0.2487, 0.3291], ["Si", 0.7493, 0.0002, 0.3289], ["Si", 0.4977, 0.7453, 0.3288], ["Si", 0.7471, 0.4968, 0.3297], ["Si", 0.125, 0.125, 0.287], ["Si", 0.375, 0.375, 0.287], ["Si", 0.125, 0.625, 0.287], ["Si", 0.375, 0.875, 0.287], ["Si", 0.625, 0.125, 0.287], ["Si", 0.875, 0.375, 0.287], ["Si", 0.625, 0.625, 0.287], ["Si", 0.875, 0.875, 0.287], ["Si", 0.0, 0.0, 0.246], ["Si", 0.25, 0.25, 0.246], ["Si", 0.0, 0.5, 0.246], ["Si", 0.25, 0.75, 0.246], ["Si", 0.5, 0.0, 0.246], ["Si", 0.75, 0.25, 0.246], ["Si", 0.5, 0.5, 0.246], ["Si", 0.75, 0.75, 0.246], ["Si", 0.125, 0.375, 0.205], ["Si", 0.375, 0.125, 0.205], ["Si", 0.125, 0.875, 0.205], ["Si", 0.375, 0.625, 0.205], ["Si", 0.625, 0.375, 0.205], ["Si", 0.875, 0.125, 0.205], ["Si", 0.625, 0.875, 0.205], ["Si", 0.875, 0.625, 0.205], ["Si", 0.0, 0.25, 0.164], ["Si", 0.25, 0.0, 0.164], ["Si", 0.0, 0.75, 0.164], ["Si", 0.25, 0.5, 0.164], ["Si", 0.5, 0.25, 0.164], ["Si", 0.75, 0.0, 0.164], ["Si", 0.5, 0.75, 0.164], ["Si", 0.75, 0.5, 0.164], ["Si", 0.125, 0.125, 0.123], ["Si", 0.375, 0.375, 0.123], ["Si", 0.125, 0.625, 0.123], ["Si", 0.375, 0.875, 0.123], ["Si", 0.625, 0.125, 0.123], ["Si", 0.875, 0.375, 0.123], ["Si", 0.625, 0.625, 0.123], ["Si", 0.875, 0.875, 0.123], ["Si", 0.0016, 0.9977, 0.0833], ["Si", 0.2507, 0.2534, 0.08], ["Si", 0.9991, 0.5007, 0.0794], ["Si", 0.2467, 0.7515, 0.0826], ["Si", 0.4984, 0.0056, 0.0804], ["Si", 0.7502, 0.2492, 0.0798], ["Si", 0.5054, 0.4953, 0.0821], ["Si", 0.7505, 0.7501, 0.0831], ["Si", 0.1172, 0.3687, 0.036], ["Si", 0.386, 0.141, 0.0372], ["Si", 0.1321, 0.8834, 0.0409], ["Si", 0.3674, 0.617, 0.0448], ["Si", 0.6358, 0.3849, 0.0366], ["Si", 0.8677, 0.1057, 0.0417], ["Si", 0.626, 0.874, 0.0423], ["Si", 0.8796, 0.6392, 0.0398], ["Si", 0.0082, 0.2042, 0.0004], ["Si", 0.2399, 0.0293, 1.0], ["Si", 0.9895, 0.7841, 0.9989], ["Si", 0.2713, 0.4805, 0.9992], ["Si", 0.5032, 0.2846, 0.9903], ["Si", 0.7669, 0.96, 0.9954], ["Si", 0.5032, 0.7338, 0.0075], ["Si", 0.7347, 0.5468, 0.9966], ["N", 0.811, 0.2926, 0.5852], ["Mg", 0.5013, 0.9319, 0.5436], ["Mg", 0.9837, 0.5533, 0.6359], ["N", 0.6383, 0.0901, 0.4252], ["N", 0.9321, 0.6774, 0.874], ["Mg", 0.5283, 0.652, 0.7477], ["Mg", 0.4405, 0.8563, 0.4712], ["Mg", 0.4851, 0.2144, 0.8865], ["N", 0.297, 0.2696, 0.8899], ["Mg", 0.0447, 0.7109, 0.5699], ["O", 0.3229, 0.9983, 0.9584], ["Mg", 0.689, 0.0902, 0.6079], ["Mg", 0.0971, 0.687, 0.84], ["Mg", 0.5109, 0.1842, 0.5542], ["Mg", 0.6479, 0.4251, 0.9187], ["N", 0.8654, 0.0593, 0.8906], ["Mg", 0.8721, 0.0397, 0.7031], ["O", 0.3109, 0.0283, 0.8231], ["Mg", 0.9354, 0.2994, 0.7874], ["Mg", 0.2298, 0.9818, 0.4716], ["O", 0.4934, 0.2341, 0.7026], ["Mg", 0.6107, 0.6382, 0.4863], ["Mg", 0.5364, 0.3975, 0.7225], ["N", 0.7649, 0.2608, 0.4663], ["Mg", 0.1487, 0.0265, 0.6706], ["O", 0.4792, 0.9667, 0.6855], ["Mg", 0.5149, 0.4775, 0.8361], ["Mg", 0.625, 0.3805, 0.4819], ["Mg", 0.3458, 0.6418, 0.864], ["O", 0.9997, 0.2657, 0.7313], ["Mg", 0.6022, 0.8404, 0.6572], ["Mg", 0.8864, 0.4974, 0.8679], ["Mg", 0.4849, 0.316, 0.6473], ["Mg", 0.0346, 0.1437, 0.4909], ["O", 0.6058, 0.6346, 0.9884], ["Mg", 0.9095, 0.3935, 0.9374], ["O", 0.0234, 0.3082, 0.5163], ["O", 0.1318, 0.6279, 0.4183], ["O", 0.218, 0.8611, 0.6569], ["Mg", 0.0946, 0.7411, 0.68], ["N", 0.0749, 0.865, 0.8146], ["Mg", 0.9063, 0.8878, 0.6433], ["Mg", 0.1544, 0.3813, 0.8588], ["O", 0.7059, 0.8847, 0.8291], ["N", 0.7055, 0.4153, 0.7476], ["Mg", 0.3101, 0.6769, 0.5159], ["O", 0.6776, 0.0191, 0.9603], ["O", 0.4097, 0.8038, 0.7555], ["Mg", 0.8047, 0.7167, 0.5939], ["N", 0.7858, 0.535, 0.9487], ["O", 0.4715, 0.7387, 0.6255], ["Mg", 0.0079, 0.0187, 0.848], ["N", 0.2381, 0.5483, 0.8196], ["Mg", 0.2931, 0.4248, 0.7751], ["Mg", 0.2411, 0.8883, 0.8647], ["Mg", 0.3133, 0.814, 0.6088], ["O", 0.5367, 0.5116, 0.4529], ["Mg", 0.9885, 0.3607, 0.5738], ["Mg", 0.7158, 0.028, 0.7898], ["O", 0.3099, 0.2379, 0.5561], ["O", 0.3705, 0.3694, 0.4242], ["Mg", 0.8629, 0.6505, 0.4919], ["O", 0.078, 0.7233, 0.9643], ["Mg", 0.2591, 0.7362, 0.9508], ["Mg", 0.8236, 0.7195, 0.923], ["Mg", 0.7805, 0.7996, 0.7266], ["N", 0.9012, 0.7771, 0.5359], ["Mg", 0.7028, 0.4423, 0.5567], ["Mg", 0.8715, 0.2184, 0.8579], ["O", 0.2769, 0.1488, 0.6562], ["O", 0.3776, 0.9683, 0.5862], ["Mg", 0.7676, 0.5552, 0.7854], ["Mg", 0.5979, 0.7431, 0.8472], ["O", 0.2084, 0.2255, 0.4597], ["O", 0.2256, 0.7156, 0.5689], ["O", 0.2148, 0.031, 0.7307], ["Mg", 0.2784, 0.0586, 0.5473], ["O", 0.5361, 0.0382, 0.8872], ["N", 0.8827, 0.8729, 0.9731], ["Mg", 0.5634, 0.5981, 0.6483], ["O", 0.5565, 0.3504, 0.5355], ["O", 0.8608, 0.7098, 0.7738], ["O", 0.8769, 0.0489, 0.5089], ["N", 0.4917, 0.5336, 0.8938], ["O", 0.3876, 0.0044, 0.5018], ["Mg", 0.7099, 0.9561, 0.8856], ["Mg", 0.2306, 0.9209, 0.7795], ["O", 0.8451, 0.4254, 0.8179], ["Mg", 0.1326, 0.1753, 0.765], ["Mg", 0.2874, 0.6607, 0.7649], ["Mg", 0.8171, 0.3133, 0.7101], ["O", 0.7714, 0.1757, 0.6724], ["Mg", 0.2399, 0.2737, 0.6155], ["O", 0.3775, 0.3782, 0.9839], ["Mg", 0.3184, 0.8634, 0.7057], ["Mg", 0.4792, 0.9626, 0.8356], ["N", 0.1163, 0.1089, 0.9786], ["O", 0.534, 0.0463, 0.786], ["N", 0.8782, 0.445, 0.6709], ["Mg", 0.0484, 0.384, 0.6843], ["Mg", 0.8678, 0.7891, 0.8285], ["O", 0.6642, 0.7836, 0.9043], ["Mg", 0.549, 0.6876, 0.5747], ["O", 0.881, 0.8747, 0.4223], ["O", 0.04, 0.5294, 0.5798], ["Mg", 0.7846, 0.9273, 0.551], ["O", 0.6031, 0.4352, 0.667], ["N", 0.0634, 0.2174, 0.8246], ["O", 0.5282, 0.3002, 0.8281], ["O", 0.9102, 0.2409, 0.9647], ["O", 0.0366, 0.4456, 0.8993], ["Mg", 0.3031, 0.5168, 0.6764], ["N", 0.3877, 0.5234, 0.7328], ["O", 0.2085, 0.7237, 0.8923], ["N", 0.7195, 0.9767, 0.7304], ["N", 0.6464, 0.0592, 0.5407], ["Mg", 0.4057, 0.4036, 0.5616], ["Mg", 0.2307, 0.138, 0.9291], ["N", 0.7385, 0.8992, 0.6131], ["Mg", 0.4148, 0.0524, 0.6359], ["O", 0.1305, 0.0173, 0.5208], ["O", 0.9696, 0.7302, 0.6255], ["O", 0.2965, 0.2524, 0.764], ["Mg", 0.2202, 0.5394, 0.5855], ["O", 0.7334, 0.7198, 0.4534], ["Mg", 0.6908, 0.316, 0.7992], ["Mg", 0.3367, 0.1614, 0.7126], ["Mg", 0.7948, 0.1886, 0.5362], ["O", 0.9808, 0.0489, 0.654], ["O", 0.9466, 0.8482, 0.7032], ["N", 0.5635, 0.27, 0.9434], ["O", 0.0575, 0.012, 0.4477], ["Mg", 0.9931, 0.9114, 0.505], ["Mg", 0.9162, 0.2082, 0.6347], ["Mg", 0.5014, 0.9688, 0.9421], ["Mg", 0.7455, 0.4113, 0.6308], ["O", 0.176, 0.7662, 0.7355], ["N", 0.6435, 0.6986, 0.6995], ["Mg", 0.542, 0.9214, 0.7427], ["Mg", 0.9913, 0.0094, 0.933], ["N", 0.2691, 0.7931, 0.4609], ["O", 0.0681, 0.3034, 0.626], ["O", 0.1427, 0.022, 0.8917], ["Mg", 0.7418, 0.5372, 0.7002], ["Mg", 0.2137, 0.1479, 0.8517], ["Mg", 0.7088, 0.0623, 0.481], ["Mg", 0.7516, 0.1765, 0.933], ["N", 0.4997, 0.7489, 0.5197], ["Mg", 0.8896, 0.3904, 0.4842], ["O", 0.956, 0.5259, 0.4555], ["Mg", 0.0138, 0.7992, 0.758], ["Mg", 0.5535, 0.671, 0.9293], ["O", 0.7888, 0.3341, 0.8954], ["O", 0.4209, 0.8025, 0.8532], ["O", 0.2859, 0.4934, 0.5292], ["O", 0.4414, 0.78, 0.9634], ["Mg", 0.425, 0.1785, 0.7973], ["Mg", 0.6214, 0.1095, 0.6986], ["Mg", 0.2109, 0.3361, 0.5104], ["N", 0.3485, 0.4333, 0.6213], ["N", 0.6812, 0.5759, 0.5974], ["Mg", 0.0724, 0.6157, 0.9163], ["O", 0.7492, 0.5079, 0.504], ["O", 0.5319, 0.174, 0.6149], ["O", 0.2493, 0.5461, 0.955], ["Mg", 0.3653, 0.4177, 0.9223], ["O", 0.8009, 0.1789, 0.8034], ["O", 0.1297, 0.5547, 0.6729], ["O", 0.5992, 0.6103, 0.806]]}, "definitions": "The barrier for holes is the channel's valence edge less the insulator's, and that for electrons is the insulator's conduction edge less the channel's. By our own rule, the glass's valence edge passes over one filled level for every 20 anions, which in oxides usually puts it 0.2 to 0.7 eV under the highest, and with nitrogen can put it further. Its conduction edge passes over up to as many empty levels that are spread over fewer than ten atoms.", "notes_on_the_results": {"why_null": "Most of this design's stacks have no gap, so charge can cross their interfaces and pin the line-up. The mean barriers are left null, as are those of each stack with no gap."}, "run_times": ["r²SCAN and HSE06 on the channel's crystal in our DFT code (8 atoms): 26 s on 16 vCPUs (Intel Xeon).", "melt, quench and vibrations of the glass with PET-MAD, 6 runs (140 atoms): 3,152 to 3,461 s each on 4 vCPUs (AMD EPYC).", "r²SCAN relaxation of the glass in our DFT code, 6 runs (140 atoms): 93 to 361 s each on 16 vCPUs (AMD EPYC).", "levels of the glass in our DFT code, once with HSE06 and twice with dielectric-dependent PBE0, 6 runs (140 atoms): 344 to 725 s each on 16 vCPUs (AMD EPYC, Intel Xeon).", "melt and quench of the insulator on the channel with PET-MAD, 10 runs (257 atoms): 597 to 1,260 s each on 16 vCPUs (AMD EPYC, Intel Xeon).", "r²SCAN relaxation of the stack in our DFT code, 10 runs (257 atoms): 114 to 288 s each on 16 vCPUs (AMD EPYC, Intel Xeon)."]}